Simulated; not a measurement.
{"material": "rutile TiO₂ with 1 Er for Ti and 1 Ta for Ti in 8 formula units, in the lowest arrangement found, stress-free", "wanted": "its energy against competing phases", "series": ["rutile TiO₂ with 1 M for Ti and 1 Ta for Ti in 8 formula units, in the lowest arrangement found, stress-free: M changes", "rutile TiO₂ with 1 Er for Ti in 8 formula units, made neutral, in the lowest arrangement found, stress-free: what makes it neutral changes", "rutile TiO₂ with 1 Er for Ti and 1 M for Ti in 8 formula units, in the lowest arrangement found, stress-free: M changes", "rutile TiO₂ with n times 1 Er for Ti and 1 Ta for Ti, in the lowest arrangement found, stress-free: the share changes"], "method": "Plane-wave PAW DFT in VASP 6.6.1 (a patched build, r10), at 0 K and without spin, in a neutral periodic cell, Ti₆ErTaO₁₆. It has a cutoff of 600 eV, mostly the GW potentials, a correction for Pulay stress, and 16 k-points, moved a quarter of a step off Γ. The 4f shell of Er is held in the core. The learned potential PET-MAD relaxed all 4 distinct arrangements of the added and missing atoms. It then searched for distortions from 37 shaken starts, and PBEsol relaxed its lowest 3 minima and went on from the lowest. As the cell repeats, its added Er and Ta atoms form endless rows of sites under 4.7 Å apart. Each functional relaxed the atoms and the lattice itself, and went on downhill wherever a vibration at Γ was unstable, alone or with a strain, whose stiffness was taken from the learned potential. So only distortions with this cell's period were tried. Each other phase has its own search and relaxations, in a cell and on a k-mesh of its own. The α-PbO₂-type cell had no test of its vibrations in DFT. HSE06's energies are for the r²SCAN+rVV10 structures, as PBEsol's on a fine k-mesh plus the hybrid's change from it on a coarse one.", "definitions": "A formula unit is that of the undoped host, TiO₂, with its share of any added or missing atoms. Energies have no zero-point or thermal part, and no surfaces. A cell's framework is the bonds of the cations on Ti's sites, up to 1.3 times each one's mean length. The cell counts as its phase while it keeps most of the ideal framework's bonds, gains few others, and keeps roughly its shape, so it may be tilted, distorted, or rebuilt around a dopant. Coordinations are Hoppe's effective ones.", "known_errors": ["Against measurements, where the first method is judged by marks that were set beforehand.", "The enthalpy from undoped rutile to anatase, brookite and α-PbO₂-type TiO₂, in r²SCAN+rVV10, PBEsol, the LDA and HSE06: 3 changes are off by 169%, 287%, 240% and 305% of their mean size (mark 50%); the sign is right in 0, 0, 0 and 0 of 3 (mark 100%). That misses.", "Every method here puts undoped anatase, brookite and α-PbO₂-type TiO₂ below rutile, though all three are measured to lie above it.", "In four cases, finer k-meshes moved these energies by up to 1.5 meV per formula unit (6% of that difference), and HSE06's by up to 4 meV (1% of that one).", "A doped cell is one arrangement, and not an average over them. So the arrangement, and the cell's shape, can decide the sign of a change, and of a trend with the share.", "The learned potential slightly favours polar forms. Of the first 135 cells that were searched again from another seed, two ended lower, by 1 and 4 meV per formula unit. "], "the anatase phase's energy over the rutile one's, in meV per formula unit": {"r²SCAN+rVV10": -2.9, "PBEsol": -61.5, "LDA": -33.3, "HSE06": -94.7, "methods_agree_on_the_sign": "yes"}, "the α-PbO₂-type phase's energy over the rutile one's, in meV per formula unit": {"r²SCAN+rVV10": -83.2, "PBEsol": -73.1, "LDA": -114.4, "HSE06": -37.0, "methods_agree_on_the_sign": "yes"}, "changes": {"from": "rutile TiO₂, stress-free", "the anatase phase's energy over the rutile one's, in meV per formula unit": {"r²SCAN+rVV10": 1.4, "PBEsol": 1.3, "LDA": 1.3, "HSE06": -3.4, "methods_agree_on_the_sign": "too close to tell"}, "the α-PbO₂-type phase's energy over the rutile one's, in meV per formula unit": {"r²SCAN+rVV10": -56.6, "PBEsol": -50.7, "LDA": -85.9, "HSE06": -30.8, "methods_agree_on_the_sign": "yes"}}, "each_phase_in_r²SCAN+rVV10": {"rutile": {"space_group": "Cm", "a_b_c_A": [4.678, 4.678, 3.03], "volume_per_formula_unit_A3": 33.14, "mean_bond_A_and_coordination": {"Ti": [1.946, 5.5], "Er": [2.172, 6.0], "Ta": [1.98, 5.9]}, "framework's_bonds": {"ideal": 48, "lost": 0, "new": 0}, "largest_shift_from_an_ideal_site_A": 0.25, "HSE06_gap_eV": 3.6}, "anatase": {"space_group": "P1", "a_b_c_A": [3.842, 3.788, 10.027], "volume_per_formula_unit_A3": 36.48, "mean_bond_A_and_coordination": {"Ti": [1.94, 5.7], "Er": [2.186, 5.8], "Ta": [1.972, 5.9]}, "framework's_bonds": {"ideal": 48, "lost": 1, "new": 0}, "largest_shift_from_an_ideal_site_A": 0.48, "HSE06_gap_eV": 3.64}, "α-PbO₂-type": {"space_group": "C2", "a_b_c_A": [4.644, 5.411, 4.961], "volume_per_formula_unit_A3": 31.11, "mean_bond_A_and_coordination": {"Ti": [1.939, 5.6], "Ta": [2.071, 6.7], "Er": [2.26, 6.9]}, "framework's_bonds": {"ideal": 48, "lost": 0, "new": 4}, "largest_shift_from_an_ideal_site_A": 0.66, "HSE06_gap_eV": 4.42}}, "notes_on_the_results": {"doubts": ["The α-PbO₂-type cell is partly rebuilt, since its framework has 4 bonds that the ideal phase lacks."]}, "run_times": ["a search with the learned potential PET-MAD, 3 runs (24 atoms): 87 to 126 s each on 16 vCPUs (AMD EPYC, Intel Xeon).", "PBEsol relaxation in VASP, 15 runs (24 atoms): 94 to 817 s each on 16 vCPUs (AMD EPYC, Intel Xeon).", "PBEsol forces on displaced atoms in VASP, 14 runs (24 atoms): 733 to 1,632 s each on 16 vCPUs (AMD EPYC, Intel Xeon).", "r²SCAN+rVV10 relaxation in VASP, 5 runs (24 atoms): 340 to 1,411 s each on 16 vCPUs (AMD EPYC, Intel Xeon).", "PBEsol permittivity and Born charges by perturbation theory in VASP, 3 runs (24 atoms): 886 to 1,439 s each on 16 vCPUs (AMD EPYC, Intel Xeon).", "r²SCAN+rVV10 forces on displaced atoms in VASP, 10 runs (24 atoms): 522 to 1,312 s each on 16 vCPUs (AMD EPYC, Intel Xeon).", "r²SCAN+rVV10 relaxation under constant forces in VASP, 5 runs (24 atoms): 655 to 2,060 s each on 16 vCPUs (AMD EPYC).", "r²SCAN+rVV10 levels on a fine mesh in VASP (24 atoms): 593 s on 16 vCPUs (AMD EPYC).", "PBEsol relaxation under constant forces in VASP, 2 runs (24 atoms): 476 to 563 s each on 16 vCPUs (AMD EPYC).", "PBEsol levels on a fine mesh in VASP, 4 runs (24 atoms): 277 to 499 s each on 16 vCPUs (AMD EPYC).", "LDA relaxation in VASP, 4 runs (24 atoms): 154 to 1,219 s each on 16 vCPUs (AMD EPYC).", "LDA forces on displaced atoms in VASP, 6 runs (24 atoms): 316 to 842 s each on 16 vCPUs (AMD EPYC, Intel Xeon).", "LDA permittivity and Born charges by perturbation theory in VASP (24 atoms): 1,328 s on 16 vCPUs (AMD EPYC).", "LDA relaxation under constant forces in VASP, 2 runs (24 atoms): 493 to 513 s each on 16 vCPUs (AMD EPYC).", "LDA levels on a fine mesh in VASP (24 atoms): 265 s on 16 vCPUs (AMD EPYC).", "HSE06 single point in VASP, 3 runs (24 atoms): 2,006 to 2,090 s each on 32 vCPUs (AMD EPYC, Intel Xeon).", "dielectric-dependent hybrid single point in VASP (24 atoms): 1,489 s on 32 vCPUs (AMD EPYC).", "a search with the learned potential PET-MAD (24 atoms): 208 s on 32 vCPUs (AMD EPYC)."]}